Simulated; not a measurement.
{"formula": "YOF", "space_group": "R-3m", "property": "a dopant's or impurity's charge states, levels and formation energy", "of": {"defect": "Ca on Y's site"}, "series": ["Guests on Y's site in YOF (R-3m)", "Ca on Y's site in different crystals"], "results": {"r²SCAN": {"method": {"name": "r²SCAN supercell at one k-point, searched from several starting structures in PBEsol, corrected for its size, and set against HSE06's band edges, with the energies of the states that are stable or nearly so from a larger supercell of 132 atoms", "program": "VASP 6.6.1 for the supercells and the alignment of the band edges, and our DFT code for the host's permittivities, gap in HSE06 and competing phases, with our own scripts for the search, the relaxations and the size correction", "known_error": "As it's run here, 23 levels of single acceptors were 0.20 eV from measured ones on average, or 48% of their mean depth, and mostly too deep. It gave no value for 1 more, which may be the harder ones. The tests of the method as it's run here weren't blind: the calculation, and our rules for which values count, were refined after results on those cases had been seen, though nothing was fitted to them. With earlier builds and no larger supercell, a blind test missed our pass mark on 15 acceptors, whose depths were 0.20 eV from measured ones on average (75% of the mean depth), and mostly too large. Localised holes have come out as much as 0.8 eV too deep, which for Zn in Ga₂O₃ was 108% of the measured depth. Formation energies were checked only for 8 interstitial 3d metals in Si, and were 0.43 eV (16%) from measured ones on average, and mostly too low.", "formation_energies": "They are VASP's, all lowered by 0.03 eV, which is our DFT code's difference from it on single points at a charge of −1, each with its own elements. That is because VASP's PAW files here are lighter."}, "values": {"host_band_gap_in_HSE06_eV": 6.64, "stable_charges": [2, 0, -1], "further_charges_may_be_stable": true, "transition_levels": [{"charges": "+2/0", "above_valence_band_eV": null, "below_conduction_band_eV": null}, {"charges": "0/-1", "rests_on": "the carrier's orbital in the distorted cell without it, which avoids self-interaction", "above_valence_band_eV": 1.55, "below_conduction_band_eV": 5.08, "kind": "hole localised at the defect"}], "formation_energy_with_fermi_level_at_valence_band_top_eV": {"+2": 0.01, "+1": 0.82, "0": 1.56, "-1": 3.11}, "formation_energy_with_fermi_level_in_mid_gap_eV": -0.21, "growth_for_these_energies": {"favours_the_defect": "most", "chemical_potentials_from_elements_at_0_K_eV": {"Ca": -5.71, "Y": -8.04}, "in_equilibrium_with": ["O₂ gas at 1000 K and 1 bar", "solid Y₂O₃ from the Materials Project", "solid CaF₂ from the Materials Project"]}, "unpaired_electrons": {"+2": 1, "0": 1, "-1": 0}, "capture_of_a_carrier": {"charge_before": 0, "captures": "electron", "zero_phonon_line_eV": 5.09, "relaxation_energy_eV": 1.3, "mean_phonon_energy_meV": 46, "huang_rhys_factor": 28.2, "classical_barrier_to_nonradiative_capture_eV": 2.76, "emission_peak_if_radiative_eV": 3.79, "emission_width_at_300_K_eV": 0.68}}, "bader_charges": {"method": "Bader's partition of r²SCAN's density in our DFT code, on VASP's structures and spins, in units of e. They are usually much smaller than formal charges.", "by_the_cell's_charge": {"+2": {"guest": 1.64, "atom_that_it_replaces": 2.29, "nearest_neighbours": [{"element": "O", "count": 4, "mean_charge": -0.94, "in_the_perfect_crystal": -1.44}, {"element": "F", "count": 4, "mean_charge": -0.84, "in_the_perfect_crystal": -0.85}]}, "−1": {"guest": 1.63, "atom_that_it_replaces": 2.29, "nearest_neighbours": [{"element": "O", "count": 4, "mean_charge": -1.44, "in_the_perfect_crystal": -1.44}, {"element": "F", "count": 4, "mean_charge": -0.85, "in_the_perfect_crystal": -0.85}]}}}, "second_code": {"method": "Our DFT code repeated the stable states in r²SCAN as single points on VASP's structures and spins, with its own PAW files and its own energies of the elements. It then searched each for a lower electronic state, with the spin free and the atoms held. The structures, the band edges, any change in a larger supercell and any hydrogen-like estimate are taken from the first calculation, so those aren't checked. For a localised carrier only the closed shell at its structure was repeated, since its energy is taken from that.", "levels_above_valence_band": {"(0/−1)": {"VASP_eV": 1.55, "dft_eV": 1.55, "difference_as_percent_of_the_gap": -0.1}}, "formation_energy_from_the_elements_in_mid_gap": {"VASP_eV": 2.15, "dft_eV": 2.12, "difference_as_percent": -1.3}, "search_by_charge": {"+2": "It found no state more than 0.05 eV lower.", "−1": "It found no state more than 0.05 eV lower."}}}, "HSE06": {"method": {"name": "HSE06 supercell at one k-point, with the atoms relaxed from where r²SCAN left them after a search in PBEsol, and also from where the other hybrid did, and corrected for its size, with r²SCAN's changes of energy in a larger supercell of 132 atoms", "program": "Our DFT code, after the semilocal runs in VASP 6.6.1, with our own scripts for the search, the relaxations and the size correction", "known_error": "As it's run here, 22 levels of single acceptors were 0.12 eV from measured ones on average, or 29% of their mean depth. It gave no value for 2 more, which may be the harder ones. The tests of the method as it's run here weren't blind: the calculation, and our rules for which values count, were refined after results on those cases had been seen, though nothing was fitted to them. It usually binds a localised hole less deeply than the study in r²SCAN does."}, "values": {"host_band_gap_eV": 6.64, "stable_charges": [2, 1, -1], "further_charges_may_be_stable": true, "transition_levels": [{"charges": "+2/+1", "above_valence_band_eV": 0.96, "below_conduction_band_eV": 5.68}, {"charges": "+1/-1", "above_valence_band_eV": 1.35, "below_conduction_band_eV": 5.29}]}}, "DD-RSH-CAM": {"method": {"name": "DD-RSH-CAM supercell at one k-point, with the atoms relaxed from where r²SCAN left them after a search in PBEsol, and also from where the other hybrid did, and corrected for its size, with r²SCAN's changes of energy in a larger supercell of 132 atoms", "program": "Our DFT code, after the semilocal runs in VASP 6.6.1, with our own scripts for the search, the relaxations and the size correction", "known_error": "As it's run here, 20 levels of single acceptors were 0.53 eV from measured ones on average, or 122% of their mean depth, and mostly too deep. We count that as a miss. It gave no value for 4 more, which may be the harder ones. The tests of the method as it's run here weren't blind: the calculation, and our rules for which values count, were refined after results on those cases had been seen, though nothing was fitted to them. Localised holes have come out over 1 eV too deep, which for Li in MgO is over 150% of the measured depth."}, "values": {"host_band_gap_eV": 8.52, "stable_charges": [2, 1, -1], "further_charges_may_be_stable": true, "transition_levels": [{"charges": "+2/+1", "above_valence_band_eV": 2.33, "below_conduction_band_eV": 6.2}, {"charges": "+1/-1", "above_valence_band_eV": 2.61, "below_conduction_band_eV": 5.92}]}}}, "formation_energy_from_the_elements_in_mid_gap": {"about": "The guest comes from its element at 0 K, and any atom that it replaces returns to its own, so no compound limits their chemical potentials. The Fermi level is in the middle of HSE06's gap, and each method has its own lowest charge there. The elements have r²SCAN's structures and magnetic orders in each method, but for weak moments and moves worth under 0.05 eV, and any change that r²SCAN found in a larger supercell is added in each. Unless it's noted otherwise, the r²SCAN and rev-vdW-DF2 values are VASP's, shifted by our DFT code's difference from it on single points in r²SCAN. The HSE06 value comes from the same code and supercells as its levels, with no dispersion forces. The rev-vdW-DF2 value comes from single points in VASP on r²SCAN's structures and spins, at each charge within 0.5 eV of the lowest in r²SCAN. HSE06's and rev-vdW-DF2's formation energies haven't been checked against measurements. HSE06's value rests on elemental Y, and a hybrid is poorly suited to a metal with partly filled d bands.", "r²SCAN": {"program": "VASP, shifted towards our DFT code", "charge": -1, "energy_eV": 2.12}, "HSE06": {"program": "our DFT code", "charge": -1, "energy_eV": 2.27, "by_charge_with_fermi_level_at_valence_band_top_eV": {"+2": 1.94, "−1": 5.59}}, "rev-vdW-DF2": {"program": "VASP, shifted towards our DFT code", "charge": -1, "energy_eV": 1.83}}, "explaining_quantities": {"about": "These are for the first supercell, and the charges that came out stable, except those whose energy is only an estimate. Each functional relaxes from the last one's structure, and stops once it's predicted to gain under 8 meV more (16 in r²SCAN, after its first step), so distances may be a few hundredths of an Å off its own minimum, or still the last one's. One k-point can split bonds that should be equal, by as much as 6% for a soft centre in a narrow gap, and so a splitting of that size doesn't show a real distortion. A guest's move off its site may be false too. Orbitals are Kohn–Sham ones at the supercell's one k-point, which misses the band edges, and count from that functional's own valence-band top with no correction for the cell's charge, so they aren't transition levels. The nearest atoms needn't all be bonded.", "host_band_edges_on_r²SCAN's_structure_with_the_mean_potentials_aligned": {"r²SCAN": {"valence_band_top_eV": 0.0, "conduction_band_bottom_eV": 5.5}, "HSE06": {"valence_band_top_eV": -0.74, "conduction_band_bottom_eV": 5.89}}, "host_static_permittivity_in_r²SCAN_principal_values": [11.8, 12.6, 12.6], "r²SCAN": {"moments_and_shares": "within VASP's atomic spheres", "nearest_atoms_of_the_replaced_atom_Å": {"O": [2.26, 2.26, 2.26, 2.27], "F": [2.42, 2.43, 2.43, 2.43]}, "by_charge": {"+2": {"nearest_atoms_Å": {"F": [2.22, 2.22, 2.41, 2.43], "O": [2.31, 2.31, 2.33, 2.35]}, "guest_off_its_site_Å": 0.44, "largest_move_of_a_host_atom_Å": 0.72, "the_cell's_moment_μB": 1, "moment_on_the_guest_μB": 0.0, "highest_filled_orbital": {"eV": -0.02, "percent_on_the_guest": 0}, "lowest_empty_orbital": {"eV": 0.61, "percent_on_the_guest": 0}}, "0": {"nearest_atoms_Å": {"F": [2.3, 2.38, 2.39, 2.39], "O": [2.36, 2.36, 2.37, 2.58]}, "guest_off_its_site_Å": 0.21, "largest_move_of_a_host_atom_Å": 0.1, "percent_of_the_trapped_carrier_on_the_guest": 2}, "-1": {"no_atom_moved_in_this_functional": true, "nearest_atoms_Å": {"O": [2.36, 2.36, 2.36, 2.38], "F": [2.43, 2.45, 2.46, 2.47]}, "guest_off_its_site_Å": 0.05, "largest_move_of_a_host_atom_Å": 0.09, "the_cell's_moment_μB": 0, "highest_filled_orbital": {"eV": 0.08, "percent_on_the_guest": 1}, "lowest_empty_orbital": {"eV": 5.63, "percent_on_the_guest": 1}}}}, "HSE06": {"moments_and_shares": "Hirshfeld's and Voronoi's, in our DFT code", "nearest_atoms_of_the_replaced_atom_Å": {"O": [2.26, 2.26, 2.26, 2.26], "F": [2.43, 2.43, 2.43, 2.43]}, "by_charge": {"+3": {"is_settled": false, "nearest_atoms_Å": {"F": [2.16, 2.21, 2.23, 2.73], "O": [2.25, 2.27, 2.32, 2.32]}, "guest_off_its_site_Å": 0.6, "largest_move_of_a_host_atom_Å": 1.0, "the_cell's_moment_μB": 0, "highest_filled_orbital": {"eV": 0.05, "percent_on_the_guest": 1}, "lowest_empty_orbital": {"eV": 5.6, "percent_on_the_guest": 0}}, "+2": {"nearest_atoms_Å": {"F": [2.21, 2.22, 2.42, 2.44], "O": [2.3, 2.32, 2.34, 2.36]}, "guest_off_its_site_Å": 0.46, "largest_move_of_a_host_atom_Å": 0.75, "the_cell's_moment_μB": 1, "moment_on_the_guest_μB": 0.0, "highest_filled_orbital": {"eV": -0.01, "percent_on_the_guest": 0}, "lowest_empty_orbital": {"eV": 2.39, "percent_on_the_guest": 0}}, "+1": {"nearest_atoms_Å": {"O": [2.24, 2.3, 2.35, 2.37], "F": [2.26, 2.26, 2.45, 2.46]}, "guest_off_its_site_Å": 0.37, "largest_move_of_a_host_atom_Å": 0.67, "the_cell's_moment_μB": 0, "highest_filled_orbital": {"eV": 0.36, "percent_on_the_guest": 0}, "lowest_empty_orbital": {"eV": 6.15, "percent_on_the_guest": 0}}, "-1": {"no_atom_moved_in_this_functional": true, "nearest_atoms_Å": {"O": [2.35, 2.36, 2.36, 2.37], "F": [2.44, 2.45, 2.46, 2.47]}, "guest_off_its_site_Å": 0.05, "largest_move_of_a_host_atom_Å": 0.09, "the_cell's_moment_μB": 0, "highest_filled_orbital": {"eV": 0.07, "percent_on_the_guest": 1}, "lowest_empty_orbital": {"eV": 6.76, "percent_on_the_guest": 1}}}}, "DD-RSH-CAM": {"moments_and_shares": "Hirshfeld's and Voronoi's, in our DFT code", "nearest_atoms_of_the_replaced_atom_Å": {"O": [2.26, 2.26, 2.26, 2.26], "F": [2.43, 2.43, 2.43, 2.43]}, "by_charge": {"+3": {"is_settled": false, "nearest_atoms_Å": {"F": [2.17, 2.21, 2.23, 2.74], "O": [2.27, 2.27, 2.3, 2.3]}, "guest_off_its_site_Å": 0.57, "largest_move_of_a_host_atom_Å": 1.06, "the_cell's_moment_μB": 0, "highest_filled_orbital": {"eV": -0.02, "percent_on_the_guest": 0}, "lowest_empty_orbital": {"eV": 8.13, "percent_on_the_guest": 0}}, "+2": {"nearest_atoms_Å": {"F": [2.2, 2.21, 2.43, 2.45], "O": [2.29, 2.33, 2.35, 2.38]}, "guest_off_its_site_Å": 0.46, "largest_move_of_a_host_atom_Å": 0.77, "the_cell's_moment_μB": 1, "moment_on_the_guest_μB": 0.0, "highest_filled_orbital": {"eV": -0.04, "percent_on_the_guest": 0}, "lowest_empty_orbital": {"eV": 5.12, "percent_on_the_guest": 0}}, "+1": {"nearest_atoms_Å": {"O": [2.23, 2.29, 2.37, 2.39], "F": [2.26, 2.26, 2.46, 2.47]}, "guest_off_its_site_Å": 0.37, "largest_move_of_a_host_atom_Å": 0.69, "the_cell's_moment_μB": 0, "highest_filled_orbital": {"eV": 0.35, "percent_on_the_guest": 0}, "lowest_empty_orbital": {"eV": 8.66, "percent_on_the_guest": 0}}, "-1": {"nearest_atoms_Å": {"O": [2.37, 2.37, 2.37, 2.38], "F": [2.45, 2.46, 2.46, 2.47]}, "guest_off_its_site_Å": 0.05, "largest_move_of_a_host_atom_Å": 0.1, "the_cell's_moment_μB": 0, "highest_filled_orbital": {"eV": 0.05, "percent_on_the_guest": 1}, "lowest_empty_orbital": {"eV": 8.65, "percent_on_the_guest": 1}}}}}, "structure": {"host": {"relaxed_in": "r²SCAN", "relaxed_by": "our DFT code", "cell": {"a": 3.796, "c": 18.899}, "sites": [["Y", "6c", 0, 0, 0.2415], ["O", "6c", 0, 0, 0.1213], ["F", "6c", 0, 0, 0.3695]], "starting_structure": "a measured one from the Crystallography Open Database"}, "defect_in_r²SCAN": {"supercell_vectors_Å": [[7.592, -6.575, 0.0], [-7.592, -2.192, 6.3], [-1.898, -7.671, -6.3]], "the_16_nearest_atoms_from_the_guest_by_charge_Å": {"+2": [["F", -0.18, 0.13, 2.21], ["F", 1.81, -1.02, 0.79], ["O", -1.61, 0.95, -1.36], ["O", -0.66, 0.38, -2.19], ["O", 1.72, 1.22, -0.97], ["O", -0.18, -2.14, -0.96], ["F", -2.15, -0.88, 0.67], ["F", -0.32, 2.32, 0.67], ["Y", 3.6, 0.17, -0.37], ["Y", 1.71, -3.17, -0.39], ["Y", 1.72, -0.95, 3.14], ["Y", -2.11, -3.13, -0.35], ["Y", 1.66, 3.4, -0.37], ["Y", -2.07, -0.97, 3.09], ["Y", -0.26, 2.31, 3.11], ["Y", 1.8, 1.34, -3.18]], "0": [["F", 0.0, 0.0, 2.3], ["O", -1.91, 1.11, -0.84], ["O", 1.91, 1.11, -0.83], ["O", 0.0, -2.22, -0.82], ["F", 1.92, -1.11, 0.87], ["F", -1.93, -1.1, 0.87], ["F", -0.01, 2.22, 0.88], ["O", -0.01, 0.0, -2.58], ["Y", 3.77, 0.0, -0.21], ["Y", 1.88, 3.27, -0.22], ["Y", -1.9, -3.26, -0.21], ["Y", -3.78, 0.0, -0.22], ["Y", 1.89, -3.27, -0.21], ["Y", -1.89, 3.27, -0.22], ["Y", -0.01, -2.29, -3.04], ["Y", 1.97, 1.15, -3.04]], "-1": [["O", -1.97, 1.14, -0.62], ["O", 0.0, -2.27, -0.63], ["O", 1.97, 1.14, -0.62], ["O", 0.0, 0.0, -2.38], ["F", 0.0, 0.01, 2.43], ["F", 1.93, -1.11, 1.02], ["F", -1.94, -1.11, 1.02], ["F", 0.0, 2.24, 1.03], ["Y", -1.88, 1.09, -2.85], ["Y", 1.88, 1.09, -2.85], ["Y", 0.0, -2.17, -2.86], ["Y", 1.89, -3.27, -0.05], ["Y", -1.89, -3.27, -0.06], ["Y", -3.78, 0.01, -0.05], ["Y", 1.89, 3.28, -0.05], ["Y", 3.78, 0.0, -0.06]]}}}, "notes": {"on all the methods": ["Charges from +3 to −1 were calculated, in a supercell of 66 atoms whose images lie 10.0 Å apart. There, at one mean-value k-point, away from Γ, VASP relaxed 48 defect structures with PBEsol, and then, with r²SCAN, the best at each charge that the defect held. A relaxation stops, often at its first step in the second functional, once it is predicted to gain under 4 meV more in the first or 8 meV in the second (16 after its first step), and that gain is counted. One that runs out of steps may have up to 50 meV left. The size correction (after Kumagai and Oba) uses a static permittivity of 11.8 to 12.6 by axis. Of the structures in PBEsol, 28 began from random distortions, at charges of +2, +1 and −1, and 23 of these came to no usable end. Where PBEsol left other forms near the best there, the lowest few were relaxed in r²SCAN too. That stage found no clearly lower state that is counted.", "Only the nearest neighbours are listed, so longer bonds may be left out.", "Every value leaves out spin–orbit coupling, which in r²SCAN hardly changes the host's gap.", "The host was relaxed with its symmetry kept. On a coarser k-mesh that both codes took, VASP's gap with the supercell's PAW files differs from our DFT code's in HSE06 by −0.002 eV (+0.0%), and in DD-RSH-CAM by +0.013 eV (+0.2%).", "DD-RSH-CAM's share of exact exchange comes from the electronic permittivity in r²SCAN, and wasn't made self-consistent. Fitted to the screening in the random-phase approximation on r²SCAN's bands, its inverse range is 1.47 Å⁻¹.", "The search can still miss a lower structure. In 91 settled defects of a random sample, twelve further random starting structures at each charge that they held lowered the least energy at some Fermi level by over 0.1 eV in 11, in r²SCAN's first supercell. The median of those falls was 0.4 eV (17% of the gap), and the largest 1.9 eV. Counting unstable charges too, 27 of 424 states fell by over 0.1 eV. This record's values include no such further random structures.", "To scale any error here, 0.1 eV is 1.5% of this crystal's gap in HSE06. The tests and other runs of ours that the methods' notes cite mostly used earlier builds of the programs."], "on r²SCAN": ["Aligned by the mean electrostatic potential, HSE06's valence-band top lies 0.74 eV below r²SCAN's, and its conduction-band bottom 0.39 eV above r²SCAN's, whose gap is 5.50 eV with the supercell's settings. Unless it is said below, a deep level stays put while those edges move, so its depth changes by that edge's shift.", "With r²SCAN, VASP also relaxed the states that are stable or nearly so in a larger supercell, of 132 atoms whose images lie 12.8 Å apart, and corrected them likewise. That changed their energies by +0.11 eV at +2, +0.05 eV at +1, +0.01 eV at 0 with the hole trapped and +0.01 eV at −1. The results include those changes, while the structures and the relaxation that follows a capture are the first cell's. Any other charge takes the change of the nearest one that was repeated without a trapped carrier. Counting from the valence-band top, the first cell alone gave (+2/0) unsettled at 0.83 eV; (0/−1) at 1.55 eV.", "The level (+2/0) isn't settled, since if the localised hole comes out too deep, it comes out too near the valence band. The crossing (+2/−1) doesn't depend on that, and lies 1.03 eV above the valence-band top. At the level (0/−1) the hole is localised on a single O (one with 1 Ca and 3 Y neighbours). Its energy is taken from the orbital that it empties, in the distorted cell with that orbital filled, since r²SCAN would spread it out, and moves with the valence-band top from r²SCAN to HSE06.", "At a charge of −1, it has 4 O at 2.36 Å and 4 F at 2.43 to 2.47 Å, where Y had 4 O at 2.26 Å and 4 F at 2.43 Å. At a charge of +2, with one unpaired electron and 79% of the atoms' spin on two O, it has 4 F at 2.22 to 2.43 Å and 4 O at 2.31 to 2.35 Å, where Y had 4 O at 2.26 Å and 4 F at 2.43 Å, and lies 0.4 Å off the site, and 2 O atoms have moved 0.7 Å off their sites, and two O have formed a bond of 1.38 Å. At a charge of 0 the defect has the localised hole. 73% of its orbital is on one O. The O's 3 bonds to Y, of 2.22 Å, lengthen by 0.11 Å, and its bond to Ca, of 2.38 Å, lengthens by 0.20 Å.", "At a charge of 0 the defect can capture an electron from the conduction-band bottom, which frees 5.09 eV. The atoms then move, by 2.6 amu^½ Å in mass-weighted distance, and give 1.30 eV to phonons, so the emission peaks at 3.79 eV. Of that relaxation, 0.41 eV is the correction for the cell's size, mostly for the ions' polarisation beyond it. The motion and its forces are only those within the cell. By the forces that set off that motion, the phonons' mean energy is 46 meV, and so the Huang–Rhys factor is 28. That makes the band 0.58 eV wide at half its height in the cold, and 0.68 eV at 300 K. The two states' parabolas cross 2.8 eV up, which is the classical barrier to capture without light. Any error in HSE06's gap passes into these energies. Stiff modes rule the phonons' mean energy, so the Huang–Rhys factor is a lower bound. The electron is taken from its band's edge, though by this method it first traps itself in this crystal, by perhaps 0.66 eV, which would lower the zero-phonon line by as much. In our tests of an earlier version of this method in GaN, emission peaks were 0.15 to 0.9 eV too low, or 4 to 26% of its gap.", "By this method a hole also traps itself in the perfect crystal, by 0.97 eV, so no more than the rest of its depth binds it to the defect.", "These numbers aren't settled, and are only for information. Counted from the valence-band top, the runs put the level (+2/0) at 0.78 eV.", "F₂ and O₂ are taken as no richer than at 1000 K and 1 bar, and all else is at 0 K. With the Fermi level less than 3.53 eV below the conduction-band bottom its energy is below zero, so it would form until it had pushed the Fermi level back.", "HSE06 often makes so wide a gap too narrow, by a few tenths of an eV or, in the widest, by over 2 eV, so levels may lie further from one edge or both than is given, and one just inside the true gap may be missed. The edges' error also passes into the formation energies of charged states, and of those with a shallow or localised carrier.", "At a charge of +2, some of the holes are in a bond between the host's own O atoms. In r²SCAN the lowest such bond that we found in the perfect crystal, calculated likewise, has its own level (+2/0) 0.69 eV above the valence-band top.", "The chemical potentials rest on energies at 0 K in r²SCAN, by our DFT code, of the elements, the host and any competing phases, each relaxed within its symmetry and searched for lower magnetic states in small cells. Those phases were picked from lists of known and predicted crystals by earlier calculations and learned potentials' estimates, so one may have been missed. Unmeasured cells that seem to be only the host with a little of the guest weren't counted.", "Between the charges +2 and −1 this Ca's Bader charge changes by only 0.01 e, so the carriers that make that difference probably lie mostly on the host's atoms."], "on HSE06": ["Our DFT code then relaxed the perfect cell and seven of the defect's structures in HSE06, on the same lattice. The perfect cell's atoms moved by up to 0.01 Å, which gained 0.02 eV, and the defect's structures were given the same moves beforehand. The valence-band top and the gap of 6.64 eV are HSE06's by our DFT code for the crystal's own cell, whose atoms were relaxed likewise, but on a k-mesh and with its symmetry kept. That hardly changed the gap.", "At a charge of +3, some of the holes are in a bond between the host's own O atoms. In HSE06 the lowest such bond that we found in the perfect crystal, calculated likewise, has its own level (+2/0) 0.91 eV above the valence-band top. The defect's state in HSE06 lies 0.47 eV higher than it would with such holes in such bonds far away (by that bond's energy in the first supercell), so they are taken as the host's, and that method counts no charge from +3 up. Whether a charge more positive than +2 is stable isn't known.", "At each structure's end our DFT code searched for a lower electronic state, with the net spin free. The atoms were held in that search, so it can miss a state that is lower only once they have moved. For the states that count it found none more than 0.03 eV lower.", "At a charge of +3 the defect was also relaxed from the structure and spin that it has in DD-RSH-CAM, which gave no clearly lower state that it holds tightly.", "With r²SCAN, VASP also relaxed the states that are stable or nearly so in a larger supercell, of 132 atoms whose images lie 12.8 Å apart, and corrected them likewise. That changed their energies by +0.11 eV at +2, +0.05 eV at +1, +0.01 eV at 0 and +0.01 eV at −1. HSE06 wasn't run in that cell, and its energies at those charges are given the same changes. Any other charge takes the change of the nearest one that was repeated without a trapped carrier. Where its own hole is spread and not trapped, that state takes the change of the one without it.", "As the Fermi level rises through the gap, the defect's charge seems to go from +3 to +2, then +1, then −1. (+3/+2) isn't settled, and came out 0.39 eV above the valence-band top and 6.25 eV below the conduction-band bottom. (+2/+1) lies 0.96 eV above the valence-band top and 5.68 eV below the conduction-band bottom. (+1/−1) lies 1.35 eV above the valence-band top and 5.29 eV below the conduction-band bottom. It takes more than one electron at once (negative U), and there the charge 0 lies 0.35 eV higher.", "Counting from the valence-band top, the study from r²SCAN's energies, in the same gap, has (+2/0) unsettled at 0.77 eV; (0/−1) at 1.55 eV. That study's energy at a charge of 0 isn't plain r²SCAN's, whose self-interaction tends to spread a carrier. The trapped hole's energy is taken from its orbital, as calculated in the same structure without that carrier.", "At a charge of −1, it has 4 O at 2.36 Å and 4 F at 2.44 to 2.47 Å, where Y had 4 O at 2.26 Å and 4 F at 2.43 Å. At a charge of +1, it has 4 O at 2.24 to 2.37 Å and 4 F at 2.26 to 2.46 Å, where Y had 4 O at 2.26 Å and 4 F at 2.43 Å, and lies 0.4 Å off the site, and two O have formed a bond of 1.51 Å. At a charge of +2, with one unpaired electron and 90% of the atoms' spin on two O, it has 4 F at 2.21 to 2.44 Å and 4 O at 2.30 to 2.36 Å, where Y had 4 O at 2.26 Å and 4 F at 2.43 Å, and lies 0.5 Å off the site, and 2 O atoms have moved 0.7 to 0.8 Å off their sites, and two O have formed a bond of 1.32 Å. At a charge of +3, it has 3 F at 2.16 to 2.23 Å and 4 O at 2.25 to 2.32 Å, where Y had 4 O at 2.26 Å and 4 F at 2.43 Å (of which 1 F is now 2.73 Å away), and lies 0.6 Å off the site, and 2 O atoms have moved 0.9 to 1.0 Å off their sites, and two O have formed a bond of 1.43 Å.", "The defect's own relaxation in HSE06 gained 1.66 eV at +3, 0.10 eV at +2, 0.02 eV at +1, 0.01 eV at 0 and 0.00 eV at −1. With self-interaction taken out, the study in r²SCAN traps a hole 1.55 eV from the valence-band top, at a charge of 0. Methods can differ by half an eV or more on such a carrier, even on one structure.", "The following capture's numbers are only for information, and aren't settled, since one of its two states isn't counted as stable. At a charge of 0 the defect can capture an electron from the conduction-band bottom, which frees 5.64 eV. Of that relaxation, 0.43 eV is the correction for the cell's size, mostly for the ions' polarisation beyond it. The motion and its forces are only those within the cell. By the forces that set off that motion, the phonons' mean energy is 45 meV, and so the Huang–Rhys factor is 33. That makes the band 0.61 eV wide at half its height in the cold, and 0.73 eV at 300 K. The two states' parabolas cross 2.9 eV up, which is the classical barrier to capture without light. Any error in HSE06's gap passes into these energies. This capture is at the level (0/−1), 1.00 eV above the valence-band top and 5.64 eV below the conduction-band bottom. That isn't among the levels above, since the state at a charge of 0 misses being stable by 0.35 eV where it comes nearest. In that state, with one unpaired electron and 78% of the atoms' spin on one O, it has 4 F at 2.31 to 2.39 Å and 4 O at 2.36 to 2.60 Å, where Y had 4 O at 2.26 Å and 4 F at 2.43 Å.", "In the study in r²SCAN, the last hole at a charge of +2 is bound hardly more deeply, if at all, than one that traps itself in the perfect crystal, which gains 0.97 eV with its self-interaction avoided. So it may belong or pass to the host, and that charge may not be stable. HSE06 often makes so wide a gap too narrow, by a few tenths of an eV or, in the widest, by over 2 eV, so levels may lie further from one edge or both than is given, and one just inside the true gap may be missed.", "The search can miss holes that are trapped on separate anions, and the hybrid was given a further start for them only where its notes say so, on one choice of atoms. So a state with several holes may lie lower than any here, by some tenths of an eV or more, which would move or add levels on the valence band's side.", "This Ca has no valence electron left to give once the defect's charge is −1, so at +1 and +3 the further holes are on the host's atoms."], "on DD-RSH-CAM": ["Our DFT code then relaxed the perfect cell and seven of the defect's structures in DD-RSH-CAM, on the same lattice. The perfect cell's atoms moved by up to 0.01 Å, which gained 0.02 eV, and the defect's structures were given the same moves beforehand. The valence-band top and the gap of 8.52 eV are DD-RSH-CAM's by our DFT code for the crystal's own cell, whose atoms were relaxed likewise, but on a k-mesh and with its symmetry kept. That hardly changed the gap. DD-RSH-CAM's share of exact exchange falls from 100% at short range to 31% at long range, which is the inverse of the crystal's electronic permittivity, and is half way between at 0.3 Å.", "At a charge of +3, some of the holes are in a bond between the host's own O atoms. In DD-RSH-CAM the lowest such bond that we found in the perfect crystal, calculated likewise, has its own level (+2/0) 2.20 eV above the valence-band top. The defect's state in DD-RSH-CAM lies 0.49 eV higher than it would with such holes in such bonds far away (by that bond's energy in the first supercell), so they are taken as the host's, and that method counts no charge from +3 up. Whether a charge more positive than +2 is stable isn't known.", "At each structure's end our DFT code searched for a lower electronic state, with the net spin free. The atoms were held in that search, so it can miss a state that is lower only once they have moved. For the states that count it found none more than 0.03 eV lower.", "At a charge of +3 the defect was also relaxed from the structure and spin that it has in HSE06, which gave the state that counts, whose gain on relaxing is from there.", "With r²SCAN, VASP also relaxed the states that are stable or nearly so in a larger supercell, of 132 atoms whose images lie 12.8 Å apart, and corrected them likewise. That changed their energies by +0.11 eV at +2, +0.05 eV at +1, +0.01 eV at 0 and +0.01 eV at −1. DD-RSH-CAM wasn't run in that cell, and its energies at those charges are given the same changes. Any other charge takes the change of the nearest one that was repeated without a trapped carrier. Where its own hole is spread and not trapped, that state takes the change of the one without it.", "As the Fermi level rises through the gap, the defect's charge seems to go from +3 to +2, then +1, then −1. (+3/+2) isn't settled, and came out 1.57 eV above the valence-band top and 6.95 eV below the conduction-band bottom. (+2/+1) lies 2.33 eV above the valence-band top and 6.20 eV below the conduction-band bottom. (+1/−1) lies 2.61 eV above the valence-band top and 5.92 eV below the conduction-band bottom. It takes more than one electron at once (negative U), and there the charge 0 lies 0.14 eV higher.", "Counting from the valence-band top, the study from r²SCAN's energies, in HSE06's gap of 6.6 eV, has (+2/0) unsettled at 0.77 eV; (0/−1) at 1.55 eV. That puts (0/−1) 5.09 eV below HSE06's conduction-band bottom. That study's energy at a charge of 0 isn't plain r²SCAN's, whose self-interaction tends to spread a carrier. The trapped hole's energy is taken from its orbital, as calculated in the same structure without that carrier.", "At a charge of −1, it has 4 O at 2.37 Å and 4 F at 2.46 Å, where Y had 4 O at 2.26 Å and 4 F at 2.43 Å. At a charge of +1, it has 4 O at 2.23 to 2.39 Å and 4 F at 2.26 to 2.47 Å, where Y had 4 O at 2.26 Å and 4 F at 2.43 Å, and lies 0.4 Å off the site, and two O have formed a bond of 1.47 Å. At a charge of +2, with one unpaired electron and 95% of the atoms' spin on two O, it has 4 F at 2.20 to 2.45 Å and 4 O at 2.29 to 2.38 Å, where Y had 4 O at 2.26 Å and 4 F at 2.43 Å, and lies 0.5 Å off the site, and 2 O atoms have moved 0.7 to 0.8 Å off their sites, and two O have formed a bond of 1.29 Å. At a charge of +3, it has 3 F at 2.17 to 2.23 Å and 4 O at 2.27 to 2.30 Å, where Y had 4 O at 2.26 Å and 4 F at 2.43 Å (of which 1 F is now 2.74 Å away), and lies 0.6 Å off the site, and 2 O atoms have moved 0.9 to 1.1 Å off their sites, and two O have formed a bond of 1.41 Å.", "The defect's own relaxation in DD-RSH-CAM gained 0.04 eV at +3, 0.23 eV at +2, 0.06 eV at +1, 0.04 eV at 0 and 0.01 eV at −1. With self-interaction taken out, the study in r²SCAN traps a hole 1.55 eV from the valence-band top, at a charge of 0. Methods can differ by half an eV or more on such a carrier, even on one structure.", "The following capture's numbers are only for information, and aren't settled, since one of its two states isn't counted as stable. At a charge of 0 the defect can capture an electron from the conduction-band bottom, which frees 6.06 eV. The atoms then move, by 3.1 amu^½ Å in mass-weighted distance, and give 1.71 eV to phonons, so the emission peaks at 4.35 eV. Of that relaxation, 0.45 eV is the correction for the cell's size, mostly for the ions' polarisation beyond it. The motion and its forces are only those within the cell. By the forces that set off that motion, the phonons' mean energy is 45 meV, and so the Huang–Rhys factor is 38. That makes the band 0.66 eV wide at half its height in the cold, and 0.78 eV at 300 K. The two states' parabolas cross 2.8 eV up, which is the classical barrier to capture without light. Any error in DD-RSH-CAM's gap passes into these energies. This capture is at the level (0/−1), 2.46 eV above the valence-band top and 6.06 eV below the conduction-band bottom. That isn't among the levels above, since the state at a charge of 0 misses being stable by 0.14 eV where it comes nearest. In that state, with one unpaired electron and 87% of the atoms' spin on one O, it has 4 F at 2.31 to 2.39 Å and 4 O at 2.38 to 2.63 Å, where Y had 4 O at 2.26 Å and 4 F at 2.43 Å.", "In the study in r²SCAN, the last hole at a charge of +2 is bound hardly more deeply, if at all, than one that traps itself in the perfect crystal, which gains 0.97 eV with its self-interaction avoided. So it may belong or pass to the host, and that charge may not be stable. In our tests on oxides of Zn, Cd or main-group metals, DD-RSH-CAM's gap was usually wider than the measured one, in nine of them by 0.7 eV on average. So this gap may be too wide, and levels may lie nearer one edge or both than is given.", "The search can miss holes that are trapped on separate anions, and the hybrid was given a further start for them only where its notes say so, on one choice of atoms. So a state with several holes may lie lower than any here, by some tenths of an eV or more, which would move or add levels on the valence band's side.", "This Ca has no valence electron left to give once the defect's charge is −1, so at +1 and +3 the further holes are on the host's atoms."]}, "run_times": ["HSE06 single point, with a search for lower states, in our DFT code, 2 runs (66 atoms): 177 to 251 s each on 8 vCPUs (AMD EPYC, Intel Xeon).", "HSE06 relaxation, with a search for lower states, in our DFT code, 9 runs (66 atoms): 174 to 4,203 s each on 8 vCPUs (AMD EPYC, Intel Xeon).", "HSE06 band edges of the host in our DFT code (6 atoms): 12 s on 16 vCPUs (AMD EPYC).", "HSE06 relaxation of the host's own cell in our DFT code (6 atoms): 43 s on 8 vCPUs (AMD EPYC).", "HSE06 band edges of the host in our DFT code (6 atoms): 22 s on 8 vCPUs (AMD EPYC).", "DD-RSH-CAM single point, with a search for lower states, in our DFT code, 2 runs (66 atoms): 211 to 415 s each on 8 vCPUs (AMD EPYC, Intel Xeon).", "DD-RSH-CAM relaxation, with a search for lower states, in our DFT code, 9 runs (66 atoms): 368 to 3,903 s each on 8 vCPUs (AMD EPYC, Intel Xeon).", "DD-RSH-CAM band edges of the host in our DFT code (6 atoms): 27 s on 16 vCPUs (AMD EPYC).", "DD-RSH-CAM relaxation of the host's own cell in our DFT code (6 atoms): 59 s on 8 vCPUs (AMD EPYC).", "DD-RSH-CAM band edges of the host in our DFT code (6 atoms): 104 s on 8 vCPUs (Intel Xeon).", "HSE06 single point of a reference in our DFT code, 2 runs (1 to 2 atoms): 13 to 32 s each on 8 vCPUs (AMD EPYC).", "r²SCAN single point, with a search for lower states, in our DFT code, 4 runs (66 atoms): 31 to 125 s each on 8 vCPUs (AMD EPYC, Intel Xeon).", "r²SCAN single point of a reference in our DFT code, 2 runs (1 to 2 atoms): 3 to 7 s each on 8 vCPUs (AMD EPYC)."]}